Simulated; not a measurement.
{"formula": "Sc2Co5SnSi2", "space_group": "P4/mbm", "property": "Mössbauer parameters", "of": {"nucleus": "119Sn"}, "method": {"name": "r²SCAN", "program": "dft", "known_error": "In our tests its isomer shifts missed 27 measured ones by 0.12 mm/s on average, and its splittings were typically a quarter off, and too large for tin(II)."}, "notes": ["The parameters are for atoms at rest. Velocities are for the γ ray of 23.87 keV. The splitting has the sign of eQVzz, for the excited level's tabulated quadrupole moment Q of −132 mb (Stone, IAEA, INDC(NDS)-0833, 2021).", "The hyperfine field rests on the calculated magnetic order, leaves out its orbital and dipolar parts, and isn't given as a value. At Sb in Pd₂MnSb it was 15% too large (Phys. Rev. C 13, OSTI 7362589).", "The isomer shift is against CaSnO₃ or SnO₂, from the density at the nucleus by a straight line that is fitted to the measured shifts of 27 sites. How well it ranks similar crystals hasn't been tested.", "Spin–orbit coupling is left out, which can move the gradients at and beside Sn. In our tests it moved some heavy elements' by next to nothing, and Bi's in Bi₂Se₃ by over half.", "The gradients are those of the magnetic state, whose order, uneven filling of the orbitals or slight distortion can give a site a gradient or an asymmetry that the structure's symmetry forbids.", "The remaining notes are on the crystal's structure and ground state.", "r²SCAN puts the magnetic metals Cr, Fe and Co too low in energy beside many of their compounds, so one that has been made can seem unstable, most of all where that element is among its competing phases.", "r²SCAN can give a metal moments that are too large, or that the real one lacks, and can choose the wrong order."], "caution": "The crystal's structure or ground state is in some doubt; see the notes after the results.", "values": {"sites": {"Sn": {"isomer_shift_mm_per_s": 1.39, "quadrupole_splitting_mm_per_s": -0.73, "Vzz_1e21_V_per_m2": 8.8, "asymmetry": 0, "Vzz_axis": "along c", "contact_hyperfine_field_T": null}}}, "structure": {"cell": {"a": 9.264, "c": 3.205}, "sites": [["Sc", "4g", 0.177, 0.677, 0], ["Co", "2c", 0, 0.5, 0.5], ["Co", "8j", 0.0639, 0.2185, 0.5], ["Sn", "2a", 0, 0, 0], ["Si", "4g", 0.3819, 0.8819, 0]], "relaxed_in": "r²SCAN", "starting_structure": "a calculated one from the Alexandria database"}, "ground_state": {"method": "r²SCAN", "program": "dft", "energy_above_hull_meV_per_atom": 84, "magnetic_order": "ferromagnetic", "kind_of_order_is_decided_in_this_method": false}, "notes_on_the_results": {"notes": ["At Sn the calculation gives a contact hyperfine field of +22.1 T, counted as positive along the crystal's net spin moment.", "By Löwdin's projections, Sn's valence shell holds 1.39 s and 3.10 p electrons, of which the p orbital along the axis of Vzz holds 0.91 electrons, and the two across it 1.10 each on average. These counts move charge from anions to cations, so they compare only between sites with like neighbours, and to about 0.03 electron. In our tests an imbalance of under 0.2 electron followed the gradient poorly. In a few test crystals an s electron was worth about +3.6 mm/s of shift, and a p electron −0.4.", "The remaining notes are on the crystal's structure and ground state.", "The search of magnetic orders also led to another form, with space group P4/mbm and 13.74 Å³ per atom, which is 4 meV per atom lower.", "The magnetic order is undecided, since the lowest states are too close to rank with confidence."]}, "run_times": {"this_property": ["r²SCAN single point with electric field gradients, 2 runs (20 atoms, spin-polarised): 45 s (324 k-points) and 2.4 min (650 k-points) on 16 vCPUs.", "r²SCAN single point (20 atoms, 384 k-points, spin-polarised): 2.2 min on 16 vCPUs (Intel Xeon).", "Together these used 85 vCPU-minutes."]}}